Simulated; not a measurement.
{"formula": "Y2Ag3SbSe6", "space_group": "C2/m", "property": "spin–orbit splittings at the band edges", "method": {"name": "r²SCAN with spin–orbit coupling", "program": "dft", "known_error": "In our tests on 11 semiconductors with no atom heavier than tellurium, r²SCAN's split-off energies were typically 5% under the measured ones (in Carrier and Wei, arXiv:cond-mat/0403409), while its gaps are usually too narrow, and its spin splittings have had only one test against measurement (Sakano et al., arXiv:1205.3005)."}, "notes": ["The bands, and so the gap, were made self-consistent with spin–orbit coupling, with no atom moved.", "The crystal has an inversion, which with time reversal keeps every level twofold, so no band's spins are split.", "Coordinates of k are in the reciprocal axes of the conventional cell.", "The remaining notes are on the crystal's structure and ground state.", "r²SCAN puts Cu's and Ag's filled d levels too high, so such a compound's gap is typically 0.6 to 1.1 eV too narrow, and can close."], "structure": {"cell": {"a": 17.581, "b": 4.138, "c": 8.072, "beta": 100.73}, "sites": [["Ag", "2a", 0, 0, 0], ["Ag", "4i", 0.3306, 0, 0.6769], ["Y", "4i", 0.333, 0, 0.1722], ["Sb", "2c", 0, 0, 0.5], ["Se", "4i", 0.1659, 0, 0.5803], ["Se", "4i", 0.1667, 0, 0.0757], ["Se", "4i", 0.5, 0, 0.2495]], "relaxed_in": "r²SCAN", "starting_structure": "a calculated one from the Alexandria database"}, "values": {"r²SCAN_gap_without_the_coupling_eV": 0.86, "r²SCAN_gap_with_the_coupling_eV": 0.83, "valence_top_at": "near k = (1, 0.2, −0.5)", "conduction_bottom_at": "zone-boundary point k = (0, 0, 0.5)", "valence_spin_splitting_meV": 0, "valence_spin_splitting_coefficient_α_eV_Å": 0, "conduction_spin_splitting_meV": 0, "conduction_spin_splitting_coefficient_α_eV_Å": 0}, "ground_state": {"method": "r²SCAN", "program": "dft", "energy_above_hull_meV_per_atom": 39, "magnetic_order": "none"}, "notes_on_the_results": {"notes": ["Without the coupling, neither edge is a threefold level that lies clear of the other bands, so no split-off energy is given."]}, "run_times": {"this_property": ["r²SCAN+SOC single point with band energies (12 atoms, 60 k-points, with a search for the band edges over many further k-points): 20 s on 16 vCPUs (AMD EPYC)."]}}